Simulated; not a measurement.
{"formula": "SrIn2Se4", "space_group": "Fddd", "property": "effective masses", "method": {"name": "r²SCAN+rVV10 without spin–orbit coupling or phonons, as the bare bands' conductivity masses, averaged over each edge's carriers at 300 K", "program": "The DFT code and BoltzTraP2 26.3.1", "known_error": "In our tests against HSE06 with spin–orbit coupling, r²SCAN's mean masses were 8% off for the electrons of 12 semiconductors and 13% off for the holes of nine, which were mostly too light."}, "notes": ["A carrier's mass is the harmonic mean over directions.", "The distance to the next band is the least at one k-point, among the states within 0.1 eV of the edge.", "Spin–orbit coupling on its heavy atoms can change the masses markedly.", "The remaining notes are on the crystal's structure and ground state.", "The gap in r²SCAN+rVV10 is typically 20 to 30% too narrow, by our tests."], "structure": {"origin_choice": 2, "cell": {"a": 13.551, "b": 21.907, "c": 21.977}, "sites": [["Sr", "8a", 0.125, 0.125, 0.125], ["Sr", "8b", 0.125, 0.125, 0.625], ["Sr", "16f", 0.125, 0.3722, 0.125], ["In", "32h", 0.0883, 0.0001, 0.9458], ["In", "32h", 0.1248, 0.2506, 0.4888], ["Se", "32h", 0.0014, 0.0901, 0.4999], ["Se", "32h", 0.0012, 0.3409, 0.2498], ["Se", "32h", 0.0094, 0.0014, 0.1577], ["Se", "32h", 0.0178, 0.2514, 0.5889]], "relaxed_in": "r²SCAN+rVV10", "starting_structure": "a calculated one from the Materials Project"}, "values": {"electron_mass_mₑ": 0.23, "electron_masses_by_direction_mₑ": {"along a": 0.15, "along b": 0.33, "along c": 0.33}, "electron_density_of_states_mass_mₑ": 0.24, "effective_density_of_conduction_states_at_300_K_per_cm3": 3e+18, "conduction_bottom_at": "Γ", "distance_to_the_next_conduction_band_eV": 0.43, "hole_mass_mₑ": 1.1, "hole_masses_by_direction_mₑ": {"along a": 0.71, "along b": 1.1, "along c": 1.9}, "hole_density_of_states_mass_mₑ": 2.4, "effective_density_of_valence_states_at_300_K_per_cm3": 9.3e+19, "valence_top_at": "Γ", "distance_to_the_next_valence_band_eV": 0.0}, "ground_state": {"method": "r²SCAN+rVV10", "program": "dft", "energy_above_hull_meV_per_atom": 0, "magnetic_order": "none"}, "run_times": {"this_property": ["r²SCAN+rVV10 single point with band energies, 6 runs (56 atoms, 2×2×2 k-mesh): from 35 s (bands at 12 k-points) to 10 min (bands at 320 k-points) on 16 vCPUs (AMD EPYC), summing to 36 min.", "BoltzTraP2, band interpolation and Boltzmann transport (56 atoms, 14 bands, 554 irreducible k-points): 6 s on 4 vCPUs (AMD EPYC).", "Together these used 9.6 vCPU-hours."]}}